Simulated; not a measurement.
{"defect": "N in place of O", "place": "2.8 Å into the amorphous Al₂O₃ from interface 1, the Ga face, (0001), of Al₀.₂₅Ga₀.₇₅N under Al₂O₃", "stack": "Al₂O₃ on Al₀.₂₅Ga₀.₇₅N(0001)", "series": ["N on the O site of amorphous Al₂O₃ in a stack of Al₂O₃ on Al₀.₂₅Ga₀.₇₅N(0001), by its depth at interface 1, the Ga face, (0001), of Al₀.₂₅Ga₀.₇₅N under Al₂O₃"], "model": "The clean cell has 285 atoms and is 11.5 × 11.5 Å in the plane. It repeats 13 Å of Al₀.₂₅Ga₀.₇₅N and 11 Å of amorphous Al₂O₃, with no vacuum. The cell is a periodic stack of 13 Å of Al₀.₂₅Ga₀.₇₅N(0001), at GaN's r²SCAN lattice in the plane, and 11 Å of amorphous Al₂O₃, of about 3.2 g/cm³. The alloy's Al atoms lie at random, while its band edges are those of an ordered crystal. The channel's two faces have 12 N–Al, 10 Ga–O, 4 Al–O, 3 N–H and 1 Ga–H bonds. The film has just enough oxygen to close every shell. The learned potentials NEP89 and PET-MAD melted the film and cooled it over about 110 ps, with restraints that kept the faces' chosen bonds, the layers and a small dipole, and hindered its crystallising. It was chosen from several such quenches for a clean gap and a weak field in the channel, in r²SCAN, as Al₂O₃ on GaN(0001), whose elements were then changed. r²SCAN made and undid 24 defects in it, to let it settle, and relaxed its atoms and its period. A real interface has many local structures, and this is only one model. The disorder of so small a cell leaves a built-in field of about 0.6 V/nm in the film, in HSE06, which shifts its levels with depth. The Al₂O₃ has partly ordered, following the crystal, with its O in five planes, so it is no true glass, though its band edges are taken as the glass's.", "method": "Plane-wave PAW DFT in our DFT code, with waves that fade out about a cutoff of 510 eV and end at 561, the one k-point (¼, ¼, ¼) and 0.01 eV of Gaussian smearing. The meta-GGA r²SCAN and the screened hybrid HSE06 each relaxed all the atoms, at a fixed lattice. The learned potential PET-MAD, which knows no charge, relaxed 50 starts near this site and proposed 15 forms. Rough neutral single points, and then the relaxed states' orbitals, suggested which charges could be stable with the Fermi level between about -0.4 and 5.0 eV on HSE06's scale below. No charge past ±4 was tried, nor past ±2 in a cell that differs from the clean one only by an O atom or an added H. This case is an exception, as its search went on to +5. r²SCAN relaxed the likeliest forms, and some that were built by rule, with the charge +5, +4, +3, +2, +1, 0 or −1. In each charge that it held, it also relaxed any new form among the lowest two that another learned potential found from those forms and 32 or more distortions. That search had two rounds, whose starts and forms are counted together, repeats included. The second had more and other distortions, and handed up to twice as many forms to r²SCAN. There were also starts with the guest bonded to nearby O atoms, as nitrite, sulfite or selenite, and with any H of its own as a proton beside it. In the end, in the model of the images, one Gaussian and its dipole were replaced, unless that gave a lower energy, by three Gaussian charges of either sign, at the defect's centre and 4 Å above and below it, which add up to its own and are fitted to the far atoms' potential. The forms were then ranked again. HSE06 relaxed the lowest of them and further starts, with the charge +5, +4, +3, +2, +1, 0 or −1. Each charge's lowest state was then solved again, in every functional, with a free spin and a search for lower electronic states. A charge counts only if it stays at the defect. Its periodic images are removed by this study's own solution of Komsa and Pasquarello's model, with a Gaussian charge and a fitted dipole between layers of calculated permittivity, lined up at the far atoms. As a check, HSE06 relaxed each state again in a cell of twice the area, without that search. A layer's band edges are calculated apart, in the same functional on a k-mesh, and lined up by the potential at its inner atoms. They are the bulk material's, and lack a thin layer's confinement, though a monolayer's are those of the lone sheet. A crystal's have r²SCAN's shift from spin–orbit coupling, which nothing else has, and a glass's lie in the tails of its bands. No energy has vibrations or temperature.", "known_errors": "Against 10 measured levels of dangling bonds at Si and SiC under SiO₂, HSE06 was 0.58 eV off on average (28% of the gap). That failed our check, as it did no better between like cases than predicting no change. On Si its +1/0 levels were on average 0.31 eV too low (28%), and its 0/−1 levels 0.13 eV too high (12%). On SiC those of a C adatom over a second-layer C, which may not be the measured centre, were 2.01 eV too high (62%). On the hollow site, which was tried afterwards, its +1/0 level was 0.43 eV too low (13%), and its 0/−1 level 0.92 eV too high (28%). Against 46 measured levels of main-group defects in bulk crystals, placed in the middle of such stacks' channels, HSE06 gave a value for 43, and was 0.13 eV off on average (7% of the gap). That missed our marks, but beat predicting no change between like cases. Against 24 measured levels of transition metals placed likewise, HSE06 was 0.18 eV off on average (13% of the gap). That passed our check. Against 9 measured levels in insulators, which are less surely assigned, HSE06 gave a value for 7, and was 0.54 eV off on average (8% of the insulator's calculated gap), mostly too low. That missed our marks, but beat predicting no change between like cases. Against 36 measured valence offsets at insulators, HSE06 was 0.73 eV off on average (36% of their size), mostly too low. That missed our marks, but beat predicting no change between like cases. HSE06's isotropic hyperfine couplings were a median of 22% from 9 measured ones. That missed our marks, but beat predicting no change between like cases. This stack's HSE06 barrier for holes from Al₀.₂₅Ga₀.₇₅N into amorphous Al₂O₃, at its (0001) face, is 0.77 eV (77%) under the median of 2 laboratories' measurements. This stack's HSE06 barrier for electrons from Al₀.₂₅Ga₀.₇₅N into amorphous Al₂O₃, at its (0001) face, is 0.64 eV (30%) under one laboratory's measurement. A 4×4 k-mesh moved r²SCAN's formation energies of seven defects by up to 0.03 eV (about 1%) in a stack on Si that is 12 Å wide, and a Si vacancy's by 0.18 eV (about 5%) in one of 11 Å. The search for forms had one round unless the method says two, and it can miss a lower one, above all in a glass. After one round, a harder search put some charge over 0.1 eV lower in r²SCAN in 18 of 70 random defects, by 0.55 eV on average (19% of those formation energies) and up to 1.3. After two, a third round did so in 8 of 50 others, by 0.47 eV on average (23% of those formation energies) and up to 1.0. A state with fewer than two unpaired electrons had our DFT code's light search for lower electronic states, and its standard one lowered none of 180 such states. In 139 defects, VASP's r²SCAN levels on the same structures differed by 0.02 eV on average (0.8% of the first layer's HSE06 gap).", "notes": ["In HSE06 these atoms have left their sites in the clean stack, by up to 1.9 Å: in charge +5, +4 and +1, N286. The energies and levels of such a charge include that rearrangement.", "A cell of twice the area moves HSE06's energy of charge +5 by +0.24 eV, so the values aren't converged to better than that.", "The defect may have further levels in its own layer's wider gap, since a charge whose orbital lies in the bands of Al₀.₂₅Ga₀.₇₅N can't be kept on it here.", "A level within about 1 eV of an edge of amorphous Al₂O₃ may be that of a carrier which the glass traps by itself, beside the defect.", "In charge +1 it lies 3.8 Å into the amorphous Al₂O₃ from interface 1, the Ga face, (0001), of Al₀.₂₅Ga₀.₇₅N under Al₂O₃.", "At a level outside the gap of Al₀.₂₅Ga₀.₇₅N, one of the two charges would in time give its carrier to those bands. It stays at the defect here, since this thin cell's gap is wider or its own atoms hold it."], "conventions": "Edges, levels and orbitals count from each functional's own valence edge of Al₀.₂₅Ga₀.₇₅N, where that layer comes nearest to the defect. A formation energy has the Fermi level there, and exchanges atoms with N₂ molecules and O₂ molecules. Atoms keep their numbers in the clean stack. The near atoms' places count from the defect's centre, with z across the layers. Each is at its periodic image nearest that, so a bond may cross the cell's edge. An IAO charge is an atom's charge in our DFT code's intrinsic atomic orbitals. A distortion includes any shift of whole layers against each other, which so small a cell can exaggerate.", "the_site_in_the_clean_stack_in_HSE06": {"atoms": [{"atom": "O234", "bonds_angstrom": ["Al 1.770", "Al 1.825", "Al 1.853", "Al 2.205"], "bond_angles_degrees": [90.1, 94.1, 95.3, 121.9, 126.1, 127.0], "iao_charge": -0.89}]}, "band_edges_eV": {"HSE06": {"Al₀.₂₅Ga₀.₇₅N": {"valence": 0.0, "conduction": 3.71}, "amorphous Al₂O₃": {"valence": -0.45, "conduction": 4.99}}, "HISS": {"Al₀.₂₅Ga₀.₇₅N": {"valence": 0.0, "conduction": 4.6}, "amorphous Al₂O₃": {"valence": -0.66, "conduction": 5.85}}, "TASK": {"Al₀.₂₅Ga₀.₇₅N": {"valence": 0.0, "conduction": 3.67}, "amorphous Al₂O₃": {"valence": -0.3, "conduction": 5.82}}, "r²SCAN": {"Al₀.₂₅Ga₀.₇₅N": {"valence": 0.0, "conduction": 2.89}, "amorphous Al₂O₃": {"valence": -0.18, "conduction": 4.19}}, "G₀W₀ from HSE06, in the bulk crystal, on HSE06's scale, with no like correction to the defect's levels": {"known_error": "G₀W₀'s edges aren't shown to be better than the hybrids'. It has no vertex terms or vibrations, its gap of Si is 1.41 eV, or 26% over the 1.12 measured at room temperature, and a start from r²SCAN made seven crystals' gaps 6 to 15% narrower.", "Al₀.₂₅Ga₀.₇₅N": {"valence": -0.83, "conduction": 3.65}}}, "lowest held charges as the Fermi level rises through the gap of Al₀.₂₅Ga₀.₇₅N": {"HSE06": ["+4", "+3", "+2", "+1", "−1"], "HISS": ["+5", "+4", "+3", "+2", "+1", "−1"], "TASK": ["+2", "+1", "−1"], "r²SCAN": ["+2", "+1", "−1"]}, "charge_transition_levels": [{"charges": "+5/+4", "eV": {"HSE06": -0.33, "HISS": 0.1, "TASK": -1.11}, "against Al₀.₂₅Ga₀.₇₅N": {"under the valence edge": ["HSE06", "TASK"], "in the gap": ["HISS"]}, "in_HSE06": {"both_charges_can_be_the_lowest": true, "mass_weighted_distortion_angstrom_root_u": 8.3, "note": "The two charges differ in their bonds, so the distortion and any relaxation energy include that rebonding, which may have a barrier.", "from the edges of Al₀.₂₅Ga₀.₇₅N, eV": {"over_valence": -0.33, "under_conduction": 4.04}, "from the edges of amorphous Al₂O₃, eV": {"over_valence": 0.12, "under_conduction": 5.32}, "at the fixed atoms of charge +5": {"vertical_level_eV": 1.58, "relaxation_energy_eV": 1.91}, "eV in a cell of twice the area": -0.49}}, {"charges": "+4/+3", "eV": {"HSE06": 0.17, "HISS": 0.72, "TASK": -0.74, "r²SCAN": -0.47}, "against Al₀.₂₅Ga₀.₇₅N": {"in the gap": ["HSE06", "HISS"], "under the valence edge": ["TASK", "r²SCAN"]}, "in_HSE06": {"both_charges_can_be_the_lowest": true, "mass_weighted_distortion_angstrom_root_u": 9.0, "note": "The two charges differ in their bonds, so the distortion and any relaxation energy include that rebonding, which may have a barrier.", "from the edges of Al₀.₂₅Ga₀.₇₅N, eV": {"over_valence": 0.17, "under_conduction": 3.54}, "from the edges of amorphous Al₂O₃, eV": {"over_valence": 0.62, "under_conduction": 4.82}, "at the fixed atoms of charge +4": {"vertical_level_eV": 2.54, "relaxation_energy_eV": 2.37}, "eV in a cell of twice the area": 0.14}}, {"charges": "+3/+2", "eV": {"HSE06": 0.56, "HISS": 0.93, "TASK": -0.3, "r²SCAN": -0.17}, "against Al₀.₂₅Ga₀.₇₅N": {"in the gap": ["HSE06", "HISS"], "under the valence edge": ["TASK", "r²SCAN"]}, "in_HSE06": {"both_charges_can_be_the_lowest": true, "mass_weighted_distortion_angstrom_root_u": 5.7, "note": "The two charges differ in their bonds, so the distortion and any relaxation energy include that rebonding, which may have a barrier.", "from the edges of Al₀.₂₅Ga₀.₇₅N, eV": {"over_valence": 0.56, "under_conduction": 3.15}, "from the edges of amorphous Al₂O₃, eV": {"over_valence": 1.01, "under_conduction": 4.43}, "eV in a cell of twice the area": 0.56}}, {"charges": "+2/+1", "eV": {"HSE06": 0.7, "HISS": 1.18, "TASK": 0.35, "r²SCAN": 0.18}, "against Al₀.₂₅Ga₀.₇₅N": {"in the gap": ["HSE06", "HISS", "TASK", "r²SCAN"]}, "in_HSE06": {"both_charges_can_be_the_lowest": true, "mass_weighted_distortion_angstrom_root_u": 8.1, "note": "The two charges differ in their bonds, so the distortion and any relaxation energy include that rebonding, which may have a barrier.", "from the edges of Al₀.₂₅Ga₀.₇₅N, eV": {"over_valence": 0.7, "under_conduction": 3.02}, "from the edges of amorphous Al₂O₃, eV": {"over_valence": 1.14, "under_conduction": 4.3}, "at the fixed atoms of charge +2": {"vertical_level_eV": 2.82, "relaxation_energy_eV": 2.13}, "eV in a cell of twice the area": 0.77}}, {"charges": "+1/0", "eV": {"HSE06": 2.27, "HISS": 2.59, "TASK": 1.25, "r²SCAN": 1.42}, "against Al₀.₂₅Ga₀.₇₅N": {"in the gap": ["HSE06", "HISS", "TASK", "r²SCAN"]}, "in_HSE06": {"both_charges_can_be_the_lowest": false, "mass_weighted_distortion_angstrom_root_u": 11.0, "note": "The two charges differ in their bonds, so the distortion and any relaxation energy include that rebonding, which may have a barrier.", "from the edges of Al₀.₂₅Ga₀.₇₅N, eV": {"over_valence": 2.27, "under_conduction": 1.44}, "from the edges of amorphous Al₂O₃, eV": {"over_valence": 2.72, "under_conduction": 2.72}, "at the fixed atoms of charge 0": {"vertical_level_eV": -0.4, "relaxation_energy_eV": 2.67}, "eV in a cell of twice the area": 2.15}}, {"charges": "+1/−1", "eV": {"HSE06": 1.58, "HISS": 1.99, "TASK": 0.73, "r²SCAN": 0.89}, "against Al₀.₂₅Ga₀.₇₅N": {"in the gap": ["HSE06", "HISS", "TASK", "r²SCAN"]}, "in_HSE06": {"both_charges_can_be_the_lowest": true, "mass_weighted_distortion_angstrom_root_u": 13.8, "note": "The two charges differ in their bonds, so the distortion and any relaxation energy include that rebonding, which may have a barrier.", "from the edges of Al₀.₂₅Ga₀.₇₅N, eV": {"over_valence": 1.58, "under_conduction": 2.14}, "from the edges of amorphous Al₂O₃, eV": {"over_valence": 2.03, "under_conduction": 3.41}, "eV in a cell of twice the area": 1.52}}, {"charges": "0/−1", "eV": {"HSE06": 0.89, "HISS": 1.39, "TASK": 0.2, "r²SCAN": 0.35}, "against Al₀.₂₅Ga₀.₇₅N": {"in the gap": ["HSE06", "HISS", "TASK", "r²SCAN"]}, "in_HSE06": {"both_charges_can_be_the_lowest": false, "mass_weighted_distortion_angstrom_root_u": 8.4, "note": "The two charges differ in their bonds, so the distortion and any relaxation energy include that rebonding, which may have a barrier.", "from the edges of Al₀.₂₅Ga₀.₇₅N, eV": {"over_valence": 0.89, "under_conduction": 2.83}, "from the edges of amorphous Al₂O₃, eV": {"over_valence": 1.33, "under_conduction": 4.11}, "at the fixed atoms of charge 0": {"vertical_level_eV": 3.52, "relaxation_energy_eV": 2.64}, "eV in a cell of twice the area": 0.89}}], "U = E(q+1) + E(q−1) − 2E(q), in eV, by q": {"+4": {"HSE06": 0.5, "HISS": 0.62, "TASK": 0.36}, "+3": {"HSE06": 0.39, "HISS": 0.21, "TASK": 0.44, "r²SCAN": 0.3}, "+2": {"HSE06": 0.13, "HISS": 0.25, "TASK": 0.64, "r²SCAN": 0.36}, "+1": {"HSE06": 1.58, "HISS": 1.41, "TASK": 0.91, "r²SCAN": 1.24}, "0": {"HSE06": -1.39, "HISS": -1.2, "TASK": -1.05, "r²SCAN": -1.07}}, "charge_states": [{"charge": "+5", "formation_energy_eV": {"HSE06": 2.29, "HISS": 0.25}, "in_HSE06": {"net_spin_moment_mu_B": 0, "atoms": [{"atom": "N286", "bonds_angstrom": {"O267": 1.218, "O217": 1.254, "Al276": 2.161}, "bond_angles_degrees": [114.2, 122.1, 123.7], "iao_charge": 0.38}, {"atom": "Ga149", "bonds_angstrom": {"N134": 1.881, "N131": 1.884, "N133": 1.89}, "bond_angles_degrees": [116.0, 117.4, 118.6], "iao_charge": 0.97, "iao_charge_in_the_clean_stack": 0.94}, {"atom": "O164", "bonds_angstrom": {"Al189": 1.676, "Al211": 1.7}, "bond_angles_degrees": [124.6], "iao_charge": -0.91, "iao_charge_in_the_clean_stack": -0.84}, {"atom": "O157", "bonds_angstrom": {"Al214": 1.829, "Al276": 1.879, "Ga142": 1.908}, "bond_angles_degrees": [94.1, 115.6, 131.2], "iao_charge": -0.83, "iao_charge_in_the_clean_stack": -0.85}, {"atom": "Al200", "bonds_angstrom": {"O162": 1.818, "O278": 1.828, "O161": 1.841, "O177": 1.877, "O232": 1.899}, "iao_charge": 1.32, "iao_charge_in_the_clean_stack": 1.29}, {"atom": "O181", "bonds_angstrom": {"Al209": 1.688, "Al196": 1.694}, "bond_angles_degrees": [124.6], "iao_charge": -0.94, "iao_charge_in_the_clean_stack": -0.89}, {"atom": "Al252", "bonds_angstrom": {"O263": 1.73, "O225": 1.788, "O239": 1.814, "O227": 1.814}, "bond_angles_degrees": [85.6, 85.8, 100.6, 114.4, 123.1, 133.6], "iao_charge": 1.4, "iao_charge_in_the_clean_stack": 1.34}, {"atom": "Al189", "bonds_angstrom": {"O164": 1.676, "O261": 1.745, "O246": 1.757, "O233": 1.803}, "bond_angles_degrees": [86.4, 97.1, 112.0, 116.6, 118.8, 120.5], "iao_charge": 1.34, "iao_charge_in_the_clean_stack": 1.25}], "new_bonds_angstrom": {"O157–Al276": 1.88, "O198–Al257": 2.07, "Al209–O261": 1.81, "O217–N286": 1.25, "O267–N286": 1.22, "Al276–N286": 2.16}, "broken_bonds_angstrom": {"Ga149–O164": 3.02, "O157–Al200": 2.57, "O181–Al252": 3.04, "Al189–O267": 3.0, "Al203–O233": 2.77, "Al209–O217": 2.79, "Al211–O267": 3.21, "Al226–O260": 2.56, "O237–Al240": 2.69, "Al253–O261": 2.83, "Al262–O267": 2.35}, "largest_move_of_a_host_atom_angstrom": {"within 5 Å": 1.1, "beyond": 0.64}, "localised_orbitals": [{"eV": 0.72, "spin": "both", "filling": 0.0, "share_on_the_near_atoms": 0.97, "largest_shares": {"N286": 0.45, "O267": 0.24, "O217": 0.2}}], "included_correction_for_periodic_images_eV": 2.78, "near_atoms_angstrom": {"N286": [0.65, 1.49, 0.31], "O181": [1.01, -1.6, 0.33], "Al209": [-0.37, -1.43, 1.28], "O217": [0.94, 1.03, 1.44], "O233": [-1.25, 0.1, 1.6], "O267": [-0.42, 2.08, 0.27], "Al189": [-2.39, -0.18, 0.23], "O153": [1.4, -0.28, -2.05], "Al196": [1.01, -1.9, -1.33], "O261": [-1.76, -1.81, 0.19], "O164": [-2.3, 0.76, -1.16], "Al276": [1.98, 1.29, -1.38], "O206": [2.99, 0.47, -0.06], "Al262": [-1.39, 1.7, 2.37], "Al174": [2.78, 0.74, 1.62], "O163": [-0.57, -2.59, -2.01], "O154": [0.86, 2.62, -1.9], "O239": [0.08, -2.48, 2.61], "O246": [-3.88, -0.07, 1.16], "Al211": [-3.16, 2.2, -1.4], "Ga149": [-1.45, 0.45, -4.04], "N133": [-0.16, -0.88, -4.37], "O157": [3.71, 1.65, -2.01], "Al214": [4.51, 0.38, -0.97], "Al252": [0.83, -4.05, 2.12], "O225": [0.84, -4.65, 0.43], "N134": [-1.0, 2.25, -4.38], "O232": [-4.1, 3.0, -0.03], "O227": [-0.84, -4.73, 2.22], "N131": [-3.26, -0.01, -4.29], "O161": [-4.72, 1.86, -2.11], "O177": [5.56, 1.27, 0.07], "Ga142": [3.84, 2.01, -3.88], "O278": [4.56, 3.72, 0.15], "O263": [1.82, -4.38, 3.5], "Al200": [-5.75, 2.84, -0.95], "O162": [-5.83, 4.33, -1.98]}}, "change of HSE06's formation energy in a cell of twice the area, eV": 0.24}, {"charge": "+4", "formation_energy_eV": {"HSE06": 1.96, "HISS": 0.35, "r²SCAN": 4.66}, "in_HSE06": {"net_spin_moment_mu_B": 1, "atoms": [{"atom": "N286", "bonds_angstrom": {"O267": 1.283, "O217": 1.407, "Al276": 2.053}, "bond_angles_degrees": [111.0, 119.4, 127.9], "iao_charge": 0.12}, {"atom": "O267", "bonds_angstrom": {"N286": 1.283, "Al262": 2.111, "Al275": 2.21}, "bond_angles_degrees": [111.3, 115.0, 129.9], "iao_charge": -0.33, "iao_charge_in_the_clean_stack": -0.86}, {"atom": "Ga149", "bonds_angstrom": {"N134": 1.876, "N131": 1.883, "N133": 1.89}, "bond_angles_degrees": [116.1, 117.6, 120.1], "iao_charge": 0.97, "iao_charge_in_the_clean_stack": 0.94}, {"atom": "O164", "bonds_angstrom": {"Al189": 1.671, "Al211": 1.685}, "bond_angles_degrees": [129.8], "iao_charge": -0.92, "iao_charge_in_the_clean_stack": -0.84}, {"atom": "O157", "bonds_angstrom": {"Al214": 1.808, "Ga142": 1.9, "Al276": 1.909}, "bond_angles_degrees": [94.8, 120.6, 130.2], "iao_charge": -0.84, "iao_charge_in_the_clean_stack": -0.85}, {"atom": "Al200", "bonds_angstrom": {"O162": 1.811, "O278": 1.829, "O161": 1.85, "O177": 1.868, "O232": 1.87}, "iao_charge": 1.32, "iao_charge_in_the_clean_stack": 1.29}, {"atom": "Al189", "bonds_angstrom": {"O164": 1.671, "O261": 1.743, "O246": 1.744, "O233": 1.833}, "bond_angles_degrees": [86.5, 93.9, 109.4, 112.8, 122.2, 131.1], "iao_charge": 1.32, "iao_charge_in_the_clean_stack": 1.25}, {"atom": "Al211", "bonds_angstrom": {"O164": 1.685, "O165": 1.739, "O161": 1.756, "O232": 1.846}, "bond_angles_degrees": [86.4, 107.0, 108.3, 110.7, 117.8, 126.2], "iao_charge": 1.32, "iao_charge_in_the_clean_stack": 1.29}], "new_bonds_angstrom": {"O157–Al276": 1.91, "O198–Al257": 2.03, "Al209–O261": 1.85, "O217–N286": 1.41, "O267–N286": 1.28, "Al276–N286": 2.05}, "broken_bonds_angstrom": {"Ga149–O164": 3.26, "O157–Al200": 2.72, "Al189–O267": 2.89, "Al211–O267": 3.31, "Al253–O261": 3.09}, "largest_move_of_a_host_atom_angstrom": {"within 5 Å": 1.12, "beyond": 0.74}, "hirshfeld_spins": {"N286": 0.51, "O267": 0.3, "O217": 0.08}, "hyperfine_couplings_MHz": [{"atom": "O267", "isotope": "O-17", "isotropic": -37.8, "principal_values": [-151.8, 18.0, 20.6]}, {"atom": "N286", "isotope": "N-14", "isotropic": 38.6, "principal_values": [1.7, 3.5, 110.6]}, {"atom": "O217", "isotope": "O-17", "isotropic": -8.2, "principal_values": [-36.3, 4.4, 7.2]}, {"atom": "Al174", "isotope": "Al-27", "isotropic": 14.9, "principal_values": [13.2, 14.1, 17.4]}], "localised_orbitals": [{"eV": -1.75, "spin": "up", "filling": 1.0, "share_on_the_near_atoms": 0.52, "largest_shares": {"N286": 0.23, "O267": 0.17, "O217": 0.06}}, {"eV": 1.83, "spin": "down", "filling": 0.0, "share_on_the_near_atoms": 0.96, "largest_shares": {"N286": 0.5, "O267": 0.27, "O217": 0.08}}], "included_correction_for_periodic_images_eV": 1.86, "near_atoms_angstrom": {"N286": [0.56, 1.17, 0.3], "O217": [0.87, 0.48, 1.48], "Al209": [-0.13, -1.19, 1.42], "O267": [-0.42, 1.98, 0.49], "O261": [-1.51, -1.6, 0.24], "O153": [1.38, -0.48, -1.93], "Al189": [-2.4, -0.12, 0.46], "O181": [1.09, -2.16, 0.54], "O233": [-1.45, 0.09, 2.02], "Al276": [1.89, 1.14, -1.26], "Al196": [1.04, -2.12, -1.22], "O164": [-2.38, 0.76, -0.96], "O206": [3.01, 0.35, 0.0], "O154": [0.81, 2.48, -1.85], "Al174": [2.68, 0.7, 1.65], "Al262": [-1.35, 1.84, 2.38], "O163": [-0.56, -2.67, -1.95], "Al275": [-0.34, 3.68, -0.93], "Al211": [-3.17, 2.2, -1.34], "O246": [-3.95, -0.08, 1.27], "O165": [-1.95, 3.3, -1.92], "Ga149": [-1.45, 0.41, -4.06], "O157": [3.61, 1.55, -1.99], "N133": [-0.16, -0.94, -4.34], "Al214": [4.5, 0.37, -0.95], "N134": [-1.0, 2.21, -4.37], "O232": [-4.12, 3.04, -0.01], "N131": [-3.26, -0.04, -4.29], "O161": [-4.72, 1.88, -2.1], "O177": [5.56, 1.29, 0.06], "Ga142": [3.81, 1.95, -3.84], "O278": [4.54, 3.73, 0.17], "Al200": [-5.75, 2.87, -0.92], "O162": [-5.86, 4.34, -1.98]}}, "change of HSE06's formation energy in a cell of twice the area, eV": 0.08}, {"charge": "+3", "formation_energy_eV": {"HSE06": 2.14, "HISS": 1.07, "r²SCAN": 4.19}, "in_HSE06": {"net_spin_moment_mu_B": 0, "atoms": [{"atom": "N286", "bonds_angstrom": {"O267": 1.433, "O217": 1.451, "Al276": 1.908, "Al209": 2.144}, "bond_angles_degrees": [61.5, 110.2, 111.0, 115.2, 116.9, 126.1], "iao_charge": -0.19}, {"atom": "Al211", "bonds_angstrom": {"O161": 1.723, "O165": 1.738, "O164": 1.772, "O232": 1.835}, "bond_angles_degrees": [86.4, 103.2, 104.4, 105.9, 129.4, 130.8], "iao_charge": 1.32, "iao_charge_in_the_clean_stack": 1.29}, {"atom": "O267", "bonds_angstrom": {"N286": 1.433, "Al262": 1.971, "Al189": 1.996}, "bond_angles_degrees": [80.0, 92.2, 109.6], "iao_charge": -0.5, "iao_charge_in_the_clean_stack": -0.86}, {"atom": "Al253", "bonds_angstrom": {"O191": 1.767, "O268": 1.776, "O180": 1.78, "O246": 1.827}, "bond_angles_degrees": [98.7, 104.8, 105.5, 109.7, 116.1, 119.9], "iao_charge": 1.35, "iao_charge_in_the_clean_stack": 1.31}, {"atom": "O261", "bonds_angstrom": {"Al189": 1.761, "Al199": 1.794, "Al209": 1.911}, "bond_angles_degrees": [89.5, 120.5, 146.7], "iao_charge": -0.9, "iao_charge_in_the_clean_stack": -0.91}, {"atom": "Al275", "bonds_angstrom": {"O151": 1.828, "O176": 1.89, "O154": 1.907, "O165": 1.912, "O197": 2.041}, "iao_charge": 1.3, "iao_charge_in_the_clean_stack": 1.29}], "new_bonds_angstrom": {"Al209–O261": 1.91, "Al209–N286": 2.14, "O217–N286": 1.45, "O267–N286": 1.43, "Al276–N286": 1.91}, "broken_bonds_angstrom": {"Al211–O267": 3.04, "Al253–O261": 2.68, "O267–Al275": 2.52}, "largest_move_of_a_host_atom_angstrom": {"within 5 Å": 0.78, "beyond": 0.21}, "included_correction_for_periodic_images_eV": 1.14, "near_atoms_angstrom": {"N286": [0.15, 0.69, 0.39], "Al209": [-0.16, -1.13, 1.48], "O217": [0.87, 0.5, 1.64], "Al276": [1.36, 0.94, -1.07], "O267": [-0.83, 1.72, 0.54], "Al189": [-2.02, 0.15, 0.2], "O261": [-1.59, -1.56, 0.28], "O153": [1.25, -0.6, -1.91], "O181": [1.04, -2.16, 0.57], "O233": [-1.46, 0.05, 2.22], "Al196": [0.94, -2.24, -1.17], "O164": [-2.15, 0.64, -1.5], "O206": [2.85, 0.52, -0.15], "O154": [0.68, 2.41, -1.76], "Al174": [2.67, 0.74, 1.58], "Al262": [-1.39, 1.82, 2.43], "O163": [-0.65, -2.73, -1.91], "Al199": [-2.24, -2.72, -0.93], "O246": [-3.67, 0.09, 0.94], "Al275": [-0.39, 3.74, -0.9], "Al211": [-3.11, 2.13, -1.43], "O197": [1.15, 4.13, 0.39], "O165": [-1.97, 3.36, -1.91], "O268": [-2.64, -2.0, 2.92], "Al253": [-3.86, -1.55, 1.71], "O176": [-1.55, 4.53, 0.35], "O232": [-4.04, 2.89, -0.04], "O180": [-4.22, -2.66, 0.36], "O161": [-4.64, 1.74, -2.11], "O151": [0.18, 5.25, -1.76], "O191": [-5.34, -1.24, 2.63]}}, "change of HSE06's formation energy in a cell of twice the area, eV": 0.04, "higher_forms_without_the_electronic_search": {"r²SCAN": [{"eV_higher": 0.19, "net_spin_moment_mu_B": 0, "new_bonds_angstrom": {"O157–Al276": 1.99, "Al209–O261": 1.92, "O217–N286": 1.51, "O267–N286": 1.48, "Al276–N286": 2.11}, "broken_bonds_angstrom": {"O157–Al200": 2.76, "Al211–O267": 3.07, "Al253–O261": 2.72}}, {"eV_higher": 0.59, "net_spin_moment_mu_B": 0, "new_bonds_angstrom": {"Al174–N286": 2.01, "O181–N286": 1.45, "Al189–O217": 2.02, "Al209–O261": 1.83, "Al209–O268": 1.92, "Al209–N286": 1.95, "O217–Al276": 1.82, "O217–N286": 1.47}, "broken_bonds_angstrom": {"Al174–O217": 2.68, "O181–Al209": 2.54, "O181–Al252": 2.92, "Al189–O233": 2.54, "Al203–O268": 2.54, "Al209–O217": 2.61, "Al226–O260": 2.64, "O237–Al262": 2.66, "Al253–O261": 2.64}}]}}, {"charge": "+2", "formation_energy_eV": {"HSE06": 2.7, "HISS": 2.01, "r²SCAN": 4.01}, "in_HSE06": {"net_spin_moment_mu_B": 1, "atoms": [{"atom": "N286", "bonds_angstrom": {"O217": 1.371, "Al276": 1.868, "Al209": 2.029, "Al189": 2.244}, "bond_angles_degrees": [66.2, 73.0, 115.4, 120.8, 123.6, 140.8], "iao_charge": -0.35}, {"atom": "Al253", "bonds_angstrom": {"O180": 1.783, "O191": 1.786, "O268": 1.786, "O246": 1.805}, "bond_angles_degrees": [100.5, 103.2, 106.3, 108.2, 115.9, 120.2], "iao_charge": 1.34, "iao_charge_in_the_clean_stack": 1.31}, {"atom": "O261", "bonds_angstrom": {"Al189": 1.785, "Al199": 1.789, "Al209": 1.888}, "bond_angles_degrees": [87.8, 121.5, 144.9], "iao_charge": -0.89, "iao_charge_in_the_clean_stack": -0.91}, {"atom": "O267", "bonds_angstrom": {"Al189": 1.82, "Al262": 1.935, "Al211": 1.968}, "bond_angles_degrees": [84.2, 92.9, 145.1], "iao_charge": -0.86, "iao_charge_in_the_clean_stack": -0.86}, {"atom": "Al275", "bonds_angstrom": {"O151": 1.852, "O165": 1.869, "O176": 1.892, "O154": 1.953, "O197": 2.028}, "iao_charge": 1.31, "iao_charge_in_the_clean_stack": 1.29}], "new_bonds_angstrom": {"Al189–N286": 2.24, "Al209–O261": 1.89, "Al209–N286": 2.03, "O217–N286": 1.37, "Al276–N286": 1.87}, "broken_bonds_angstrom": {"Al253–O261": 2.57, "O267–Al275": 2.46}, "largest_move_of_a_host_atom_angstrom": {"within 5 Å": 0.6, "beyond": 0.21}, "hirshfeld_spins": {"N286": 0.61, "O217": 0.21}, "hyperfine_couplings_MHz": [{"atom": "N286", "isotope": "N-14", "isotropic": 37.8, "principal_values": [-1.5, 0.1, 114.9]}, {"atom": "O217", "isotope": "O-17", "isotropic": -26.4, "principal_values": [-103.1, 10.5, 13.5]}, {"atom": "O267", "isotope": "O-17", "isotropic": -21.0, "principal_values": [-40.4, -11.4, -11.2]}, {"atom": "Al276", "isotope": "Al-27", "isotropic": -22.8, "principal_values": [-25.0, -24.5, -18.8]}], "localised_orbitals": [{"eV": 2.14, "spin": "down", "filling": 0.0, "share_on_the_near_atoms": 0.96, "largest_shares": {"N286": 0.59, "O217": 0.2}}], "included_correction_for_periodic_images_eV": 0.51, "near_atoms_angstrom": {"N286": [0.34, 0.45, 0.38], "Al189": [-1.88, 0.21, 0.17], "Al209": [-0.19, -1.18, 1.48], "O217": [1.0, 0.35, 1.58], "Al276": [1.4, 0.93, -1.08], "O261": [-1.62, -1.55, 0.31], "O153": [1.3, -0.62, -1.92], "O181": [1.01, -2.23, 0.58], "O233": [-1.38, 0.11, 2.2], "O164": [-1.98, 0.54, -1.64], "O267": [-1.67, 2.01, 0.36], "Al196": [0.96, -2.25, -1.17], "O206": [2.93, 0.56, -0.21], "O154": [0.68, 2.39, -1.73], "Al174": [2.79, 0.72, 1.53], "Al262": [-1.57, 1.89, 2.29], "O163": [-0.65, -2.72, -1.9], "Al199": [-2.24, -2.69, -0.93], "O246": [-3.6, 0.15, 0.93], "Al211": [-2.87, 2.11, -1.19], "Al275": [-0.44, 3.74, -0.87], "O197": [1.12, 4.1, 0.38], "O268": [-2.6, -1.93, 2.91], "O165": [-1.95, 3.4, -1.92], "Al253": [-3.8, -1.49, 1.67], "O176": [-1.58, 4.6, 0.37], "O180": [-4.22, -2.63, 0.37], "O151": [0.19, 5.24, -1.76], "O191": [-5.29, -1.24, 2.62]}}, "change of HSE06's formation energy in a cell of twice the area, eV": 0.04, "higher_forms_without_the_electronic_search": {"r²SCAN": [{"eV_higher": 0.22, "net_spin_moment_mu_B": 1, "new_bonds_angstrom": {"O157–Al276": 1.98, "Al189–N286": 2.3, "Al209–O261": 1.9, "O217–N286": 1.42, "Al276–N286": 2.03}, "broken_bonds_angstrom": {"O157–Al200": 2.91, "Al253–O261": 2.61}}, {"eV_higher": 0.47, "net_spin_moment_mu_B": 1, "new_bonds_angstrom": {"Al189–N286": 1.94, "Al209–N286": 2.27, "O267–N286": 1.42, "Al276–N286": 1.88}, "broken_bonds_angstrom": {"Al211–O267": 2.86, "Al253–O261": 2.31}}, {"eV_higher": 0.64, "net_spin_moment_mu_B": 1, "new_bonds_angstrom": {"Al178–N286": 2.2, "Al209–O261": 1.9, "O217–N286": 1.43, "Al276–N286": 1.93}, "broken_bonds_angstrom": {"Al253–O261": 2.92, "O267–Al275": 2.58}}]}}, {"charge": "+1", "formation_energy_eV": {"HSE06": 3.39, "HISS": 3.19, "r²SCAN": 4.2}, "in_HSE06": {"net_spin_moment_mu_B": 0, "atoms": [{"atom": "N286", "bonds_angstrom": {"O217": 1.437, "Al174": 1.888, "Al209": 1.929, "Al276": 1.936}, "bond_angles_degrees": [89.2, 97.5, 112.0, 117.0, 117.3, 120.6], "iao_charge": -0.65}, {"atom": "Al174", "bonds_angstrom": {"O169": 1.753, "O207": 1.775, "O206": 1.779, "N286": 1.888}, "bond_angles_degrees": [85.7, 102.1, 111.3, 114.3, 117.9, 120.0], "iao_charge": 1.34, "iao_charge_in_the_clean_stack": 1.33}, {"atom": "O217", "bonds_angstrom": {"N286": 1.437, "Al178": 1.85, "Al262": 1.878}, "bond_angles_degrees": [103.7, 122.5, 129.7], "iao_charge": -0.54, "iao_charge_in_the_clean_stack": -0.96}, {"atom": "Al209", "bonds_angstrom": {"O239": 1.781, "O181": 1.852, "O233": 1.89, "O261": 1.901, "N286": 1.929}, "iao_charge": 1.26, "iao_charge_in_the_clean_stack": 1.32}, {"atom": "Al253", "bonds_angstrom": {"O191": 1.758, "O268": 1.768, "O180": 1.771, "O246": 1.798}, "bond_angles_degrees": [101.1, 104.3, 106.9, 110.8, 114.4, 118.2], "iao_charge": 1.34, "iao_charge_in_the_clean_stack": 1.31}, {"atom": "O261", "bonds_angstrom": {"Al189": 1.768, "Al199": 1.803, "Al209": 1.901}, "bond_angles_degrees": [92.7, 118.6, 148.6], "iao_charge": -0.89, "iao_charge_in_the_clean_stack": -0.91}], "new_bonds_angstrom": {"Al174–N286": 1.89, "Al178–O217": 1.85, "Al209–O261": 1.9, "Al209–N286": 1.93, "O217–Al262": 1.88, "O217–N286": 1.44, "Al276–N286": 1.94}, "broken_bonds_angstrom": {"Al174–O217": 2.52, "Al209–O217": 2.8, "Al253–O261": 2.92}, "largest_move_of_a_host_atom_angstrom": {"within 5 Å": 1.37, "beyond": 0.38}, "included_correction_for_periodic_images_eV": 0.11, "near_atoms_angstrom": {"N286": [0.92, 0.55, 1.02], "Al209": [-0.05, -1.07, 1.43], "Al276": [1.35, 0.86, -0.84], "Al189": [-2.03, 0.18, 0.17], "O261": [-1.41, -1.48, 0.17], "O153": [1.19, -0.61, -1.82], "O217": [0.45, 1.67, 1.79], "O233": [-1.4, 0.08, 2.09], "O267": [-1.64, 1.94, 0.26], "O181": [1.13, -2.22, 0.59], "O164": [-2.05, 0.5, -1.67], "Al196": [0.96, -2.29, -1.15], "O154": [0.68, 2.3, -1.65], "O206": [3.04, 0.46, -0.29], "Al174": [2.75, 0.7, 1.45], "Al262": [-1.36, 1.91, 2.21], "O163": [-0.61, -2.81, -1.93], "O239": [0.17, -2.19, 2.8], "Al199": [-2.17, -2.69, -0.94], "O246": [-3.67, 0.08, 0.93], "Al178": [1.18, 3.36, 1.98], "O207": [2.88, 2.42, 1.89], "O169": [3.46, -0.53, 2.48], "O268": [-2.62, -1.92, 2.88], "Al253": [-3.88, -1.52, 1.72], "O180": [-4.17, -2.63, 0.37], "O191": [-5.36, -1.25, 2.63]}}, "change of HSE06's formation energy in a cell of twice the area, eV": 0.12, "higher_forms_without_the_electronic_search": {"r²SCAN": [{"eV_higher": 0.35, "net_spin_moment_mu_B": 0, "new_bonds_angstrom": {"Al189–N286": 1.97, "Al209–O261": 1.97, "Al209–N286": 1.87, "O217–N286": 1.56, "Al276–N286": 1.8}, "broken_bonds_angstrom": {"Al253–O261": 2.36}}, {"eV_higher": 0.53, "net_spin_moment_mu_B": 0, "new_bonds_angstrom": {"O181–Al213": 1.89, "Al189–N286": 1.88, "Al196–N286": 1.99, "Al209–N286": 1.83, "O217–Al276": 1.89, "O261–N286": 1.53}, "broken_bonds_angstrom": {"O155–Al213": 2.29, "O181–Al209": 2.81, "Al182–O239": 2.4, "Al189–O233": 2.68, "O237–Al262": 2.57, "Al253–O261": 2.34}}, {"eV_higher": 0.63, "net_spin_moment_mu_B": 0, "new_bonds_angstrom": {"Al189–N286": 1.83, "Al209–N286": 1.99, "O267–N286": 1.57, "Al276–N286": 1.82}, "broken_bonds_angstrom": {"Al189–O233": 2.44, "Al211–O267": 2.85}}, {"eV_higher": 0.8, "net_spin_moment_mu_B": 0, "new_bonds_angstrom": {"O157–Al276": 1.84, "O181–Al213": 1.9, "Al189–N286": 1.9, "Al196–N286": 1.95, "Al209–N286": 1.85, "Al214–O238": 2.22, "O261–N286": 1.57}, "broken_bonds_angstrom": {"O157–Al200": 2.65, "O181–Al209": 2.97, "Al253–O261": 2.41}}, {"eV_higher": 1.01, "net_spin_moment_mu_B": 2, "new_bonds_angstrom": {"Al189–N286": 1.93, "Al209–N286": 1.97, "Al276–N286": 1.82}}]}}, {"charge": "0", "formation_energy_eV": {"HSE06": 5.67, "HISS": 5.78, "r²SCAN": 5.62}, "in_HSE06": {"net_spin_moment_mu_B": 1, "atoms": [{"atom": "N286", "bonds_angstrom": {"Al276": 1.794, "Al189": 1.841, "Al209": 1.856}, "bond_angles_degrees": [97.2, 127.0, 133.5], "iao_charge": -0.81}], "new_bonds_angstrom": {"Al189–N286": 1.84, "Al209–N286": 1.86, "Al276–N286": 1.79}, "largest_move_of_a_host_atom_angstrom": {"within 5 Å": 0.16, "beyond": 0.07}, "hirshfeld_spins": {"N286": 0.67}, "hyperfine_couplings_MHz": [{"atom": "N286", "isotope": "N-14", "isotropic": 17.0, "principal_values": [-20.1, -19.8, 90.9]}, {"atom": "O217", "isotope": "O-17", "isotropic": -13.1, "principal_values": [-39.6, 0.0, 0.3]}, {"atom": "Al276", "isotope": "Al-27", "isotropic": -30.0, "principal_values": [-31.8, -29.6, -28.6]}, {"atom": "O153", "isotope": "O-17", "isotropic": -17.6, "principal_values": [-31.3, -10.9, -10.7]}], "localised_orbitals": [{"eV": -0.5, "spin": "up", "filling": 1.0, "share_on_the_near_atoms": 0.41, "largest_shares": {"N286": 0.21, "O267": 0.08, "O181": 0.04}}, {"eV": -0.28, "spin": "up", "filling": 1.0, "share_on_the_near_atoms": 0.77, "largest_shares": {"O217": 0.31, "N286": 0.29, "O164": 0.08}}, {"eV": 0.0, "spin": "down", "filling": 1.0, "share_on_the_near_atoms": 0.89, "largest_shares": {"N286": 0.41, "O217": 0.2, "O267": 0.07}}, {"eV": 3.02, "spin": "down", "filling": 0.0, "share_on_the_near_atoms": 0.95, "largest_shares": {"N286": 0.63}}], "included_correction_for_periodic_images_eV": 0.0, "near_atoms_angstrom": {"N286": [0.0, 0.0, 0.0], "Al276": [1.27, 0.81, -0.98], "Al189": [-1.83, 0.15, 0.07], "Al209": [0.22, -0.86, 1.63], "O153": [1.47, -0.66, -1.97], "O217": [1.12, 0.49, 2.25], "O233": [-1.41, 0.11, 2.18], "Al196": [0.96, -2.18, -1.09], "O267": [-1.6, 2.06, 0.28], "O181": [1.18, -2.25, 0.65], "O261": [-2.06, -1.62, 0.33], "O164": [-2.15, 0.54, -1.73], "O206": [2.82, 0.56, -0.08], "O154": [0.65, 2.32, -1.71], "Al174": [2.71, 0.72, 1.69], "Al262": [-1.5, 1.88, 2.22], "O163": [-0.67, -2.65, -1.85]}}, "change of HSE06's formation energy in a cell of twice the area, eV": 0.0, "higher_forms_without_the_electronic_search": {"HSE06": [{"eV_higher": 0.13, "net_spin_moment_mu_B": 1, "new_bonds_angstrom": {"O181–Al213": 1.92, "Al189–N286": 1.96, "Al196–N286": 2.14, "Al209–N286": 1.85, "Al276–N286": 1.88}, "broken_bonds_angstrom": {"O181–Al209": 2.95}}], "r²SCAN": [{"eV_higher": 0.04, "net_spin_moment_mu_B": 1, "new_bonds_angstrom": {"O181–Al213": 1.92, "Al189–N286": 1.96, "Al196–N286": 2.11, "Al209–N286": 1.84, "Al276–N286": 1.89}, "broken_bonds_angstrom": {"O181–Al209": 2.95}}, {"eV_higher": 0.29, "net_spin_moment_mu_B": 1, "new_bonds_angstrom": {"O157–Al276": 1.85, "O181–Al213": 1.87, "Al189–N286": 1.88, "Al196–N286": 1.88, "Al209–N286": 1.82, "Al214–O238": 2.05}, "broken_bonds_angstrom": {"O157–Al200": 2.56, "O181–Al209": 3.02}}]}}, {"charge": "−1", "formation_energy_eV": {"HSE06": 6.55, "HISS": 7.18, "r²SCAN": 5.98}, "in_HSE06": {"net_spin_moment_mu_B": 0, "atoms": [{"atom": "N286", "bonds_angstrom": {"Al209": 1.818, "Al276": 1.84, "Al189": 1.856, "Al196": 1.948}, "bond_angles_degrees": [91.0, 95.8, 113.0, 116.8, 118.5, 123.5], "iao_charge": -1.15}, {"atom": "O155", "bonds_angstrom": {"Al279": 1.797, "Ga140": 1.875}, "bond_angles_degrees": [118.1], "iao_charge": -0.84, "iao_charge_in_the_clean_stack": -0.85}, {"atom": "Al213", "bonds_angstrom": {"O152": 1.784, "O238": 1.832, "O181": 1.841, "O212": 1.843}, "bond_angles_degrees": [84.0, 97.1, 105.5, 114.4, 116.2, 126.9], "iao_charge": 1.31, "iao_charge_in_the_clean_stack": 1.33}, {"atom": "O181", "bonds_angstrom": {"Al252": 1.824, "Al213": 1.841, "Al196": 1.872}, "bond_angles_degrees": [97.4, 118.6, 122.8], "iao_charge": -0.9, "iao_charge_in_the_clean_stack": -0.89}, {"atom": "Al209", "bonds_angstrom": {"O239": 1.78, "O217": 1.788, "O233": 1.8, "N286": 1.818}, "bond_angles_degrees": [93.7, 98.5, 104.2, 108.9, 120.1, 126.6], "iao_charge": 1.29, "iao_charge_in_the_clean_stack": 1.32}, {"atom": "Al182", "bonds_angstrom": {"O268": 1.736, "O227": 1.738, "O277": 1.794, "O258": 1.8}, "bond_angles_degrees": [84.2, 100.0, 101.5, 107.8, 125.9, 126.2], "iao_charge": 1.34, "iao_charge_in_the_clean_stack": 1.32}, {"atom": "O239", "bonds_angstrom": {"Al209": 1.78, "Al192": 1.864, "Al252": 1.965}, "bond_angles_degrees": [108.5, 122.5, 127.5], "iao_charge": -0.87, "iao_charge_in_the_clean_stack": -0.88}, {"atom": "Al189", "bonds_angstrom": {"O261": 1.768, "O164": 1.803, "N286": 1.856, "O267": 1.967, "O246": 2.128}, "iao_charge": 1.24, "iao_charge_in_the_clean_stack": 1.25}], "new_bonds_angstrom": {"Al178–O217": 2.08, "O181–Al213": 1.84, "Al189–N286": 1.86, "Al196–N286": 1.95, "Al209–N286": 1.82, "Al276–N286": 1.84}, "broken_bonds_angstrom": {"O155–Al213": 2.36, "O181–Al209": 2.99, "Al182–O239": 2.45, "Al189–O233": 2.47, "O237–Al262": 2.54}, "largest_move_of_a_host_atom_angstrom": {"within 5 Å": 0.73, "beyond": 0.4}, "localised_orbitals": [{"eV": -0.14, "spin": "both", "filling": 1.0, "share_on_the_near_atoms": 0.6, "largest_shares": {"N286": 0.29, "O261": 0.13, "O180": 0.08, "O217": 0.07}}], "included_correction_for_periodic_images_eV": 0.09, "near_atoms_angstrom": {"N286": [0.13, -0.46, -0.01], "Al189": [-1.66, 0.02, -0.1], "Al276": [1.23, 0.71, -0.91], "Al209": [0.24, -0.45, 1.8], "Al196": [0.89, -1.97, -0.98], "O267": [-1.49, 1.95, 0.2], "O217": [1.15, 1.08, 2.01], "O153": [1.6, -0.61, -2.04], "O233": [-1.32, 0.28, 2.33], "O261": [-2.19, -1.62, 0.29], "O164": [-2.11, 0.49, -1.78], "O154": [0.59, 2.2, -1.7], "O206": [2.86, 0.56, -0.11], "Al262": [-1.55, 1.98, 2.01], "O181": [1.83, -2.62, 0.5], "O163": [-0.72, -2.65, -1.84], "O239": [0.5, -1.97, 2.69], "Al174": [2.85, 0.84, 1.62], "O246": [-3.54, 0.33, 0.86], "Al252": [1.05, -3.63, 1.8], "O152": [2.19, -3.19, -1.83], "O268": [-2.59, -1.79, 2.93], "O227": [-0.74, -4.08, 1.96], "Al213": [3.27, -3.32, -0.42], "Al182": [-1.58, -3.18, 3.19], "O238": [4.51, -2.09, 0.13], "Al192": [0.69, -2.19, 4.53], "O277": [-0.54, -3.47, 4.62], "Al279": [-5.51, -2.35, -1.09], "O212": [3.52, -5.01, 0.27], "O258": [-2.6, -4.48, 3.89], "O155": [5.09, -3.72, -1.86], "Ga140": [5.48, -4.12, -3.65]}}, "change of HSE06's formation energy in a cell of twice the area, eV": 0.0, "higher_forms_without_the_electronic_search": {"r²SCAN": [{"eV_higher": 0.56, "net_spin_moment_mu_B": 0, "new_bonds_angstrom": {"O163–Al189": 1.86, "Al178–O217": 2.04, "O180–Al199": 1.99, "O181–Al213": 1.92, "Al189–N286": 1.79, "Al196–N286": 1.87, "Al208–O237": 2.11, "Al209–N286": 1.85, "Al276–N286": 1.89}, "broken_bonds_angstrom": {"O163–Al196": 2.92, "O181–Al209": 3.23, "Al182–O239": 2.53, "Al189–O233": 3.63, "Al189–O246": 3.36, "Al189–O267": 3.1, "O237–Al262": 3.0}}, {"eV_higher": 1.07, "net_spin_moment_mu_B": 0, "new_bonds_angstrom": {"Al178–O217": 1.87, "O181–Al213": 1.81, "Al189–N286": 1.86, "Al196–N286": 1.91, "Al209–O261": 1.98, "Al209–N286": 1.8, "O217–Al276": 2.01, "Al276–N286": 1.86}, "broken_bonds_angstrom": {"O155–Al213": 2.6, "O181–Al209": 2.93, "Al189–O233": 2.74, "Al209–O217": 3.05, "O237–Al262": 2.78}}, {"eV_higher": 1.25, "net_spin_moment_mu_B": 0, "new_bonds_angstrom": {"O164–Al276": 1.91, "Al178–O217": 2.09, "O181–Al213": 1.81, "Al189–N286": 1.87, "Al196–N286": 1.9, "Al209–N286": 1.78, "Al276–N286": 1.81}, "broken_bonds_angstrom": {"O155–Al213": 2.6, "O164–Al189": 2.37, "O181–Al209": 2.83, "Al182–O239": 2.57, "O206–Al276": 3.15, "O267–Al275": 2.55}}]}}], "to_add_to_HSE06's_formation_energies_eV": {"with O from amorphous Al₂O₃ that is in equilibrium with the element Al": -5.0}, "agreement_of_the_functionals": {"formation_energies_of_one_sign": "7 of 7"}, "levels_in_a_second_code_eV": {"about": "Single points in VASP 6.6.1, at 600 eV in r²SCAN and 450 eV in HSE06, on the same structures, in the lowest of the spins tried and with no test of where the charge lies, with the same correction, and lined up with our DFT code's band edges by the middle of the clean cell's gap.", "r²SCAN": {"+4/+3": -0.52, "+3/+2": -0.21, "+2/+1": 0.16, "+1/0": 1.46, "+1/−1": 0.92, "0/−1": 0.39}}, "run_times": ["r²SCAN relaxation in our DFT code (285 atoms): 55 s on 16 vCPUs (AMD EPYC).", "search of the defect's forms with the learned potential PET-MAD, 2 runs (285 atoms): 366 to 472 s each on 16 vCPUs (AMD EPYC, Intel Xeon).", "r²SCAN single point with a search for lower states in our DFT code (285 atoms): 111 s on 16 vCPUs (AMD EPYC).", "r²SCAN rough single points on the proposed forms in our DFT code, 4 runs (285 atoms): 87 to 177 s each on 16 vCPUs (AMD EPYC, Intel Xeon 6975P-C).", "r²SCAN relaxation in our DFT code, 46 runs (285 atoms): 11 to 28 s each on one H100.", "relaxations with a learned potential, and not DFT, 10 runs (285 atoms): 10 to 23 s each on one shared H100.", "r²SCAN single point with a search for lower states in our DFT code, 7 runs (285 atoms): 12 to 16 s each on one H100.", "HSE06 relaxation in our DFT code (285 atoms): 322 s on 16 vCPUs (AMD EPYC).", "HSE06 single point with a search for lower states in our DFT code (285 atoms): 36 s on one H200.", "HSE06 relaxation in our DFT code, 15 runs (285 to 570 atoms): 16 to 108 s each on one H100.", "HSE06 single point with a search for lower states in our DFT code, 12 runs (285 atoms): 36 to 170 s each on one H100.", "HISS single point with a search for lower states in our DFT code, 7 runs (285 atoms): 51 to 73 s each on one H100.", "HISS single point with a search for lower states in our DFT code (285 atoms): 59 s on one H200.", "TASK single point with a search for lower states in our DFT code, 7 runs (285 atoms): 13 to 19 s each on one H100.", "TASK single point with a search for lower states in our DFT code (285 atoms): 141 s on 16 vCPUs (AMD EPYC).", "HSE06 relaxation in our DFT code (570 atoms): 31 s on one H200."]}